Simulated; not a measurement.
{"formula": "Sc4AsTeSe2", "space_group": "P2/m", "property": "electric field gradients and quadrupole couplings", "method": {"name": "r²SCAN", "program": "dft", "known_error": "In our tests on 74 crystals, 83 quadrupole couplings of various elements lay typically 10% from the measured ones, and within 25% four times in five, though small ones can be far off."}, "notes": ["The gradients are for atoms at rest. Vzz is the tensor's principal value of largest size. A coupling is the size of eQVzz/h, for the isotope's tabulated quadrupole moment Q (Stone, IAEA, INDC(NDS)-0833, 2021). A site's number counts its element's sites in the structure's order.", "Spin–orbit coupling is left out, which can move the gradients at and beside Te. In our tests it moved some heavy elements' by next to nothing, and Bi's in Bi₂Se₃ by over half."], "caution": "Some of these results are doubtful; see the notes after them.", "structure": {"cell": {"a": 6.794, "b": 3.931, "c": 6.895, "beta": 109.39}, "sites": [["Sc", "2m", 0.2639, 0, 0.7809], ["Sc", "2n", 0.2467, 0.5, 0.227], ["As", "1a", 0, 0, 0], ["Te", "1f", 0, 0.5, 0.5], ["Se", "1e", 0.5, 0.5, 0], ["Se", "1g", 0.5, 0, 0.5]], "relaxed_in": "r²SCAN", "starting_structure": "a calculated one from the Alexandria database"}, "values": {"sites": {"Sc1": {"Vzz_1e21_V_per_m2": -0.24, "asymmetry": 0.61, "isotope": "45Sc", "quadrupole_coupling_size_MHz": 1.25, "highest_NQR_line_MHz": 0.258}, "Sc2": {"Vzz_1e21_V_per_m2": -0.38, "asymmetry": 0.59, "isotope": "45Sc", "quadrupole_coupling_size_MHz": 2.01, "highest_NQR_line_MHz": 0.414}, "As": {"Vzz_1e21_V_per_m2": 0.19, "asymmetry": 0.59, "Vzz_axis": "at 67° to its shortest bond (to Sc)", "isotope": "75As", "quadrupole_coupling_size_MHz": 1.46, "highest_NQR_line_MHz": 0.769}, "Te": {"Vzz_1e21_V_per_m2": 2.76, "asymmetry": 0.12}, "Se1": {"Vzz_1e21_V_per_m2": -1.0, "asymmetry": 0.56}, "Se2": {"Vzz_1e21_V_per_m2": 2.77, "asymmetry": 0.53}}}, "ground_state": {"method": "r²SCAN", "program": "dft", "energy_above_hull_meV_per_atom": 53, "magnetic_order": "none"}, "notes_on_the_results": {"notes": ["At As, a coarser mesh of k-points changes the gradient by 12%.", "By Löwdin's projections, As's p orbital along the axis of Vzz holds 1.40 electrons, and the two across it 1.40 each on average. These counts move charge from anions to cations, so they compare only between sites with like neighbours, and to about 0.03 electron. In our tests an imbalance of under 0.2 electron followed the gradient poorly.", "At Sc1, Sc2, Te, Se1 and Se2, a coarser mesh of k-points may change the gradient by up to a quarter, or by 0.04 × 10²¹ V/m² where it is small."]}, "run_times": {"this_property": ["r²SCAN single point with electric field gradients, 2 runs (8 atoms): 17 s (1,008 k-points) and 39 s (2,304 k-points) on 16 vCPUs (AMD EPYC).", "r²SCAN single point (8 atoms, 490 k-points): 15 s on 16 vCPUs (AMD EPYC).", "Together these used 19 vCPU-minutes."]}}